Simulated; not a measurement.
{"material": "amorphous As₁₆Te₈₄", "family": "selector and phase-change alloys", "design": {"base": "Te", "second": "As", "second_percent": 16, "third": null, "third_percent": 0, "fourth": null, "fourth_percent": 0}, "nominal_atomic_percent": {"As": 16.0, "Te": 84.0}, "method": "One cell of this glass. A learned potential (a NEP) made a melt of about 100 atoms at 1400 K. The DFT code then cooled it on r²SCAN+rVV10's own forces, from 1200 to 300 K at 14 K/ps under 0.3 GPa, at Γ, with large-core PAW datasets, a cutoff of 300 eV, a smearing of 0.15 eV, steps of 12 fs and a loose convergence of the electrons. It then relaxed the atoms and the volume at 0 K, with its usual datasets. One cell's values scatter about the glass's. The load was chosen to bring six trial glasses near their measured densities when a learned potential cooled them. So fast a quench leaves more disorder than a real glass has, and the composition may really crystallise or unmix. The DFT code calculated the cells in r²SCAN+rVV10 at Γ, without spin. A cell counts as relaxed if no force is over 0.15 eV/Å. A learned potential proposes how the ions follow a strain or a field, and directions in which it slides are pinned. That can leave one cell's modulus a fifth too high. The moduli are Voigt's averages, an upper bound. Neighbours are counted within 0.4 Å of the sum of their covalent radii but not across four-membered rings, and their means are over the atoms. The mean bond length averages each kind of bond's median. The formation energy is from the elements' crystals, in the same build and at the same cutoff but on their own k-meshes, with no correction. The electrons' responses are plain r²SCAN's. ε∞ and the Born charges are by perturbation theory, on a shifted 2×2×2 mesh. The spectrum is the DFT code's, of independent electrons on a 2×2×2 mesh, with the empty bands raised by HSE06's shift. Tauc's line is fitted where α is 100,000 to 400,000 per cm. The index is at 1550 nm, from that spectrum alone. The index leaves out the defects' absorption, below the Tauc gap or under 0.25 eV in r²SCAN. From that cut up to the foot of the range of Tauc's fit, or to 0.2 eV above the cut if that is higher, ε₂ is capped by a curve of Tauc's form, (1 − cut/E)², which is scaled to meet the spectrum there, so that ε₂ falls to zero with no step. That shape is a choice. The cut, and the share of ε₂ that the cap keeps, are the whole glass's. A nearly gapless cell's index can be a fifth from the others'. The gap between a cell's HSE06 levels is left out where its gap at Γ in r²SCAN+rVV10 is under 0.25 eV, as such a cell may have a lower state with spin.", "check_against_measurements": "None of these values has been checked against measurements.", "atoms_in_the_cell": {"As": 16, "Te": 84}, "density_g_per_cm3": 5.496, "youngs_modulus_gpa": null, "mean_coordination": 2.32, "mean_bond_length_angstrom": 2.756, "formation_energy_ev_per_atom": 0.118, "refractive_index": 4.467, "tauc_gap_ev": 0.733, "bulk_modulus_gpa": null, "shear_modulus_gpa": null, "hse06_gap_between_levels_at_gamma_ev": null, "failures": ["It gave no response to a field. Its gap in r²SCAN is under 0.25 eV, at Γ or on a 2×2×2 mesh, which is too narrow for a response to a field."], "structure_relaxed_by_dft": {"cubic_cell_side_angstrom": 15.327, "positions_angstrom": {"As": [[6.828, 11.951, 3.839], [5.639, 13.874, 4.882], [8.314, 4.766, 14.98], [13.032, 0.946, 5.452], [8.447, 1.226, 12.65], [14.674, 12.615, 13.22], [10.204, 9.016, 11.348], [12.65, 4.306, 0.284], [5.97, 7.272, 10.191], [10.126, 5.565, 13.411], [12.061, 4.913, 8.333], [11.2, 14.901, 10.639], [3.393, 6.272, 2.132], [0.946, 0.505, 4.456], [3.182, 3.377, 3.291], [6.66, 4.445, 11.958]], "Te": [[4.183, 4.39, 5.568], [8.958, 11.048, 0.527], [1.049, 11.853, 1.72], [6.69, 8.771, 2.045], [4.968, 8.378, 8.077], [13.427, 12.908, 4.111], [6.416, 10.88, 11.387], [2.974, 10.953, 9.676], [10.236, 2.684, 2.982], [2.594, 8.371, 0.863], [14.201, 5.158, 11.793], [3.055, 1.338, 7.955], [8.912, 2.347, 0.359], [5.946, 1.966, 12.479], [0.561, 3.537, 7.578], [2.384, 3.661, 10.503], [9.524, 5.388, 7.953], [11.373, 14.192, 5.427], [11.688, 11.95, 9.131], [7.266, 8.148, 6.41], [12.342, 7.149, 4.35], [0.171, 1.967, 13.763], [4.371, 14.679, 1.117], [0.145, 3.009, 4.851], [3.73, 7.577, 11.65], [11.071, 11.971, 2.18], [2.891, 2.145, 14.496], [8.037, 14.19, 13.855], [5.254, 14.004, 13.766], [2.024, 13.491, 10.153], [11.392, 2.979, 5.796], [9.214, 8.218, 8.422], [14.987, 5.96, 2.534], [7.877, 13.407, 1.914], [8.577, 7.708, 12.963], [4.9, 10.97, 2.286], [12.458, 3.147, 13.245], [3.275, 4.524, 13.091], [12.041, 12.159, 13.351], [7.74, 0.105, 4.506], [5.047, 8.024, 14.082], [0.807, 8.407, 3.102], [12.895, 9.863, 7.727], [3.495, 0.86, 3.95], [13.959, 0.865, 8.152], [2.02, 12.512, 4.252], [14.489, 6.094, 15.066], [5.509, 3.059, 2.057], [14.59, 13.207, 10.658], [8.229, 4.639, 3.887], [14.696, 9.576, 10.583], [12.589, 0.781, 2.391], [1.722, 14.276, 0.495], [1.315, 14.804, 6.906], [13.406, 6.721, 6.822], [5.289, 7.166, 3.827], [5.141, 5.366, 0.389], [5.274, 11.004, 13.899], [12.025, 6.315, 10.584], [2.136, 5.752, 6.733], [3.488, 10.18, 4.908], [12.452, 9.054, 12.834], [9.145, 11.499, 7.965], [14.778, 11.289, 6.136], [12.786, 9.812, 1.594], [0.839, 1.419, 11.113], [9.262, 4.022, 11.48], [0.479, 7.108, 10.134], [9.818, 8.466, 4.56], [9.037, 6.244, 1.779], [5.058, 14.835, 8.961], [9.09, 11.405, 11.855], [9.956, 11.177, 5.306], [10.874, 8.677, 15.282], [5.839, 4.729, 9.481], [11.419, 14.946, 13.286], [7.217, 2.146, 6.311], [1.847, 9.841, 7.372], [5.411, 12.721, 7.264], [8.614, 0.017, 10.235], [12.067, 1.993, 9.906], [14.384, 2.634, 1.452], [0.449, 10.253, 13.202], [9.556, 1.76, 7.822]]}}, "notes_on_the_results": {"why_null": "Values of hse06_gap_between_levels_at_gamma_ev that aren't known to be sound are left out. Values of youngs_modulus_gpa, bulk_modulus_gpa and shear_modulus_gpa that aren't known to be sound are left out."}, "run_times": ["melt and quench on a learned NEP in LAMMPS, and an anneal on PET-MAD-S 1.6, of which only 4 hot melts are used here, 6 runs (100 atoms): 1,145 to 1,517 s each on 4 vCPUs (AMD EPYC).", "r²SCAN+rVV10 dynamics in the DFT code, for one of a quench's four stages, 16 runs (100 atoms): 2,028 to 6,183 s each on 16 vCPUs (AMD EPYC, Intel Xeon).", "r²SCAN+rVV10 relaxation, 4 runs (100 atoms): 224 to 693 s each on 8 vCPUs (AMD EPYC, Intel Xeon).", "r²SCAN+rVV10 elastic constants in the DFT code, with the ions' moves proposed by the learned potential PET-MAD-S 1.6, 4 runs (100 atoms): 237 to 814 s each on 16 vCPUs (AMD EPYC, Intel Xeon).", "r²SCAN optical spectrum and HSE06 levels in the DFT code, 4 runs (100 atoms): 162 to 565 s each on 16 vCPUs (AMD EPYC, Intel Xeon).", "r²SCAN response to a field in the DFT code, 2 runs (100 atoms): 664 to 1,446 s each on 16 vCPUs (AMD EPYC, Intel Xeon).", "r²SCAN+rVV10 force constants in the DFT code, along moves proposed by the learned potential PET-MAD-S 1.6, 2 runs (100 atoms): 150 to 312 s each on 16 vCPUs (AMD EPYC, Intel Xeon)."]}